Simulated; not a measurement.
{"step": "Si2H6* → SiH3SiH2* + H*", "covered_by": "CH3*, 6 in the cell, or 4.8 a nm²", "face": "tetragonal WSi₂(112)", "about": "Part of a network of reactions for the thermal atomic layer deposition of WSi2 on itself. The slab was cut from the crystal at rev-vdW-DF2's lattice (a = 3.226, c = 7.858 Å), and is 8.4 Å thick, with its lowest 57% of atoms held and Si outermost. In rev-vdW-DF2 it had the lowest surface energy of 19 endings of 9 low-index faces that aren't polar, each in its smallest cell, at chemical potentials midway between those of the film's equilibria with its two neighbouring solids. In rev-vdW-DF2's tests of this slab with Cl, CO and an adatom, a finer k-mesh than the energies' moved an energy of adsorption by up to 0.005 eV (0.3%), a wider cell (where the site was the same) by 0.04 eV (2.4%), and more held layers by 0.09 eV (5.5%), where the percentages are of those energies' mean size. Its outer atoms shift off their symmetric places, in patterns that lie within 0.02 eV a cell of one another. The film is taken to be this form of the crystal, though it may grow in another, or be amorphous.", "method": "Plane-wave PAW DFT in our DFT code. rev-vdW-DF2 made the structures and vibrations, from starts that learned potentials proposed, and r²SCAN+rVV10, optB88-vdW and RPBE are single points on those structures. optB88-vdW is close kin to rev-vdW-DF2, so their agreement shows little. RPBE has no dispersion, so it binds large fragments too weakly, to the slab and to each other. A star marks what is adsorbed. Energies are electronic, with no zero-point energy unless they say so. PET-MAD ran with D3 dispersion. The slab is W24Si60, with its lowest 48 atoms held, in a cell of 1.24 nm² by 27.5 Å, with a dipole correction. Its k-mesh is 2×2 shifted for structures and 3×3 for energies, which are extrapolated from a Gaussian smearing of 0.2 eV. Each energy had a search for lower electronic states. rev-vdW-DF2's also tested for a magnet, and the other methods have spin only where it found one. In a bond or a structure the slab's atoms are marked (s) and the layer's (l), and z is from the slab's highest atom under the layer alone. Atoms count as bonded within 1.22 times the sum of their covalent radii plus 0.1 Å, and hollows of different stacking aren't told apart. Wavenumbers are with the slab held still, so by the reduced mass the stretch of a bond to one of its atoms is too low, by up to about half where that atom is much the lighter. The layer is held still too, so the stretch of a heavy atom's bond to one of its light atoms can be several times too low. The layer's copies are spectators, and whatever the equation names is added to them. Every structure has that same count, which stay whole on the slab but are arranged anew, and its energy is taken against the layer alone, as its own search arranged it, which needn't be the lowest way. What is added can squeeze the spectators into the rest of a small cell, which can cost more than on a wide face at this coverage. Only a metal atom that is added, bare or in a complex, may bond to spectators, and not if one of its ligands is their like. Any other bond to one counts as another species, and so as another step. Whether such a layer would form, or last at a process's temperature, isn't tested here. Each reactant and product is at its lowest found, in a cell of its own with the whole layer. But Si2H6* was sought by landing the free molecule, so a lower form may lie behind a barrier. A path may pass through such a form, and the values still count from the given one.", "the_layer_alone_in_rev-vdW-DF2": {"copies_by_their_bonds": {"C to 1 Si": 6}}, "search": "The learned potential PET-MAD began 18 scans and 40 guesses with the bonds half made, tried tops in 64 further arrangements of the spectators, and refined the lowest. DFT tried 1 of its lowest paths, and a lower one may exist. Moves between sites, of the spectators too, are taken to be faster than the step.", "known_errors": ["Against 15 barriers of small molecules on Ru, Rh, Ir and NiAl, derived from measurements (three are those of functionals that match molecular beams, one of them RPBE), the mean absolute error was 0.41 eV (46% of the mean size) in rev-vdW-DF2, 0.50 (55%) in r²SCAN+rVV10, 0.35 (39%) in optB88-vdW and 0.16 (18%) in RPBE. On average rev-vdW-DF2 put the 7 from the gas 0.56 eV (77%) too low, the 5 splittings on the surface 0.29 eV (31%) too low and the 3 recombinations 0.28 eV (22%) too high. In rev-vdW-DF2, 29 differences between them of over 0.2 eV (0.87 on average) were 58% off, and 86% had the right sign. So rev-vdW-DF2 missed our pass mark (0.2 eV and 25%, with differences under 50% off and 85% right in sign). RPBE met it. Trends between faces are barely tested. No measured case had a halogen, a precursor or a large ligand, or was on Mo or a silicide.", "That check is of clean faces. Among spectators only two values were checked, water's binding among O on Ru and CO's barrier to burning among O on Rh (with 0.44 of a layer, against the measured 0.5), and the mean absolute error was 0.18 eV (20% of the mean size) in rev-vdW-DF2, 0.33 (37%) in r²SCAN+rVV10, 0.18 (21%) in optB88-vdW and 0.27 (30%) in RPBE. These are too few for a pass.", "A lower arrangement may exist. A fragment that is no step's reactant has seldom had such a start.", "Of 161 random states and tops on covered faces, a search twice as long from another seed found one lower by over 0.1 eV for 29 (18%), by 1.12 eV at most, and only a higher one for 25. It found one for 1 of the 2 that had none.", "In 14 random cases with no spin in the narrower cells, VASP's r²SCAN+rVV10 gave the saddles' heights over their two ends within 0.008 eV of this program's on average (1.0% of their mean size), and 0.04 eV at worst."], "outcome": "The top is a saddle that was converged on DFT's forces, with a negative curvature along its mode. DFT relaxations from its two sides gave the structures before and after it. Those could stop at 0.05 eV/Å, so either may be a shelf and no true minimum.", "top_above_the_reactants_eV": {"covered": {"rev-vdW-DF2": 0.73, "r²SCAN+rVV10": 0.72, "optB88-vdW": 0.79, "RPBE": 1.42, "range": "0.70 eV, 77% of their mean size (0.07 eV without RPBE)"}, "clean": {"rev-vdW-DF2": 0.28, "r²SCAN+rVV10": 0.3, "optB88-vdW": 0.38, "RPBE": 0.4}}, "top_above_the_free_molecule_eV": {"covered": {"rev-vdW-DF2": 0.49, "r²SCAN+rVV10": 0.46, "optB88-vdW": 0.44, "RPBE": 1.59, "range": "1.15 eV, 154% of their mean size (0.05 eV without RPBE)", "signs": "agree"}, "clean": {"rev-vdW-DF2": -0.11, "r²SCAN+rVV10": -0.08, "optB88-vdW": -0.09, "RPBE": 0.61}}, "top_above_the_products_eV": {"covered": {"rev-vdW-DF2": 0.61, "r²SCAN+rVV10": 0.67, "optB88-vdW": 0.52, "RPBE": 0.34, "range": "0.33 eV, 62% of their mean size (0.15 eV without RPBE)"}, "clean": {"rev-vdW-DF2": 1.53, "r²SCAN+rVV10": 1.74, "optB88-vdW": 1.6, "RPBE": 1.66}}, "reaction_energy_eV": {"covered": {"rev-vdW-DF2": 0.12, "r²SCAN+rVV10": 0.05, "optB88-vdW": 0.27, "RPBE": 1.07, "range": "1.02 eV, 270% of their mean size (0.22 eV without RPBE)", "signs": "agree"}, "clean": {"rev-vdW-DF2": -1.25, "r²SCAN+rVV10": -1.44, "optB88-vdW": -1.22, "RPBE": -1.25}}, "rise_of_the_top_from_the_clean_face_eV": {"rev-vdW-DF2": 0.6, "r²SCAN+rVV10": 0.54, "optB88-vdW": 0.53, "RPBE": 0.99, "range": "0.46 eV, 69% of their mean size (0.07 eV without RPBE)", "signs": "agree"}, "rates": {"about": "By transition-state theory, at kT/h over the highest in free energy of the top and the two sides, with no tunnelling, diffusion or count of equivalent paths. Where two fragments meet, a constant is per site, and is to be multiplied by both coverages. The adsorbate's atoms vibrate harmonically on a rigid slab, with imaginary modes and those under 50 cm⁻¹ raised to that, which understates the entropy of what is loosely bound. They leave out the layer's own vibrations and the entropy of its arrangements.", "°C": [200, 300, 400], "forward": {"rev-vdW-DF2_zero_point_change_to_the_top_eV": -0.01, "rev-vdW-DF2_prefactor_over_the_top_at_300_°C_per_s": "9.8e+10", "log10_rate_constant_per_s": {"rev-vdW-DF2": [3.3, 4.6, 5.5], "r²SCAN+rVV10": [3.5, 4.8, 5.7], "optB88-vdW": [2.7, 4.1, 5.1], "RPBE": [-4.0, -1.4, 0.4], "range": [7.5, 6.2, 5.3], "range_without_RPBE": [0.8, 0.7, 0.6]}}, "backward": {"rev-vdW-DF2_zero_point_change_to_the_top_eV": 0.02, "rev-vdW-DF2_prefactor_over_the_top_at_300_°C_per_s": "8.5e+12", "log10_rate_constant_per_s": {"rev-vdW-DF2": [6.2, 7.4, 8.2], "r²SCAN+rVV10": [5.6, 6.9, 7.8], "optB88-vdW": [7.1, 8.2, 8.9], "RPBE": [9.0, 9.7, 10.2], "range": [3.4, 2.8, 2.4], "range_without_RPBE": [1.5, 1.3, 1.1]}}, "from_the_gas": {"about": "Of an ideal gas that is trapped at every collision, and then either leaves or takes this step, on 15 sites a nm². It assumes a free way to where the path begins, which may be a ready hole in the layer, so the real chance may be orders of magnitude lower.", "collisions_per_site_and_s_at_10_Pa": [10000.0, 9300.0, 8600.0], "log10_chance_per_collision_if_the_way_in_is_free": {"rev-vdW-DF2": [-9.9, -8.8, -8.0], "r²SCAN+rVV10": [-9.6, -8.6, -7.8], "optB88-vdW": [-9.4, -8.4, -7.7], "RPBE": [-21.7, -18.6, -16.3], "range": [12.3, 10.2, 8.6], "range_without_RPBE": [0.5, 0.4, 0.3]}}}, "in_rev-vdW-DF2": {"apart": {"Si2H6*": "it lies clear of the slab", "H*": "H to 1 W", "SiH3SiH2*": "Si to 1 Si and 1 W; H to 1 Si"}, "along_the_path": {"before": {"eV_against_the_top_on_the_structures_mesh": -0.75, "parting_Si1–H2_Å": 1.5, "bonded": "it lies clear of the slab"}, "top": {"eV_against_the_top_on_the_structures_mesh": 0.0, "parting_Si1–H2_Å": 1.57, "bonded": "H to 1 W"}, "after": {"eV_against_the_top_on_the_structures_mesh": -0.48, "parting_Si1–H2_Å": 2.69, "bonded": "Si to 1 Si and 1 W; H to 1 Si and 1 W"}}, "at_the_top": {"bonds_to_the_slab_Å": {"H2–W(s)": [2.16]}, "own_bonds_Å": {"Si1–H2": 1.57, "Si1–H3": 1.49, "Si1–H4": 1.49, "Si1–Si5": 2.37, "Si5–H6": 1.5, "Si5–H7": 1.49, "Si5–H8": 1.5}, "bader_charge_e": -0.01, "bader_charges_e": {"Si1": 1.88, "H2": -0.61, "H3": -0.65, "H4": -0.64, "Si5": 1.95, "H6": -0.65, "H7": -0.64, "H8": -0.65}, "work_function_eV": {"the_layer_alone": 4.12, "with_it": 3.99}, "wavenumbers_cm-1": "39i 52 79 152 157 161 394 427 453 477 609 690 773 797 856 904 913 918 1598 2138 2149 2153 2172 2193", "to_the_nearest_spectators_Å": ["H4–H(l) 2.08", "H3–H(l) 2.49", "Si1–C(l) 3.18"], "structure_Å": "Si1 0.00 0.00 2.07; H2 0.64 -0.90 0.96; H3 0.53 1.39 1.99; H4 -1.47 0.04 1.83; Si5 0.54 -0.91 4.20; H6 1.17 0.16 5.03; H7 -0.68 -1.41 4.89; H8 1.51 -2.03 4.05; W(s) 0.58 -0.91 -1.20; H(l) -3.41 0.56 2.37; H(l) -0.01 3.80 2.32; C(l) -1.08 -2.99 1.89"}}, "notes": ["In RPBE the reactant lies above the free molecule at this structure, so barriers and rates from that state mean little there."], "run_times": ["a search for a fragment's layers with the learned potential PET-MAD (156 atoms): 7,983 s on 16 vCPUs (AMD EPYC).", "anneals by molecular dynamics, and relaxations with a learned potential, and not DFT (108 atoms): 103 s on one shared H100.", "relaxations with a learned potential, and not DFT (108 atoms): 1 s on one shared H100.", "rev-vdW-DF2 relaxation of a slab in our DFT code, 2 runs (108 atoms): 107 to 119 s each on 16 vCPUs (AMD EPYC).", "rev-vdW-DF2 single point on a slab in our DFT code, with a search for lower electronic states, 4 runs (108 to 116 atoms): 53 to 310 s each on 16 vCPUs (AMD EPYC, Intel Xeon).", "a search for a fragment's poses with the learned potential PET-MAD (92 atoms): 310 s on 16 vCPUs (AMD EPYC).", "a search for a step's saddles with the learned potential PET-MAD, 2 runs (92 to 116 atoms): 1,399 to 2,109 s each on 16 vCPUs (AMD EPYC, Intel Xeon).", "a search for a fragment's poses among spectators with the learned potential PET-MAD (116 atoms): 433 s on 16 vCPUs (AMD EPYC).", "rev-vdW-DF2 search for a saddle and its ends in our DFT code, with the learned potential PET-MAD choosing the steps (116 atoms): 1,112 s on 16 vCPUs (Intel Xeon).", "r²SCAN+rVV10 single point on a slab in our DFT code, with a search for lower electronic states, 2 runs (108 to 116 atoms): 133 to 257 s each on 16 vCPUs (AMD EPYC, Intel Xeon).", "optB88-vdW single point on a slab in our DFT code, with a search for lower electronic states, 2 runs (108 to 116 atoms): 39 to 61 s each on 16 vCPUs (AMD EPYC, Intel Xeon).", "RPBE single point on a slab in our DFT code, with a search for lower electronic states, 2 runs (108 to 116 atoms): 44 to 58 s each on 16 vCPUs (Intel Xeon).", "rev-vdW-DF2 force constants of an adsorbate by finite differences in our DFT code, 2 runs (116 atoms): 435 to 909 s each on 16 vCPUs (Intel Xeon)."]}